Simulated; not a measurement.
{"material": "amorphous Sb₄₂Ge₂₃Te₃₅", "nominal_atomic_percent": {"Ge": 23.0, "Sb": 42.0, "Te": 35.0}, "how_its_cells_were_made": "A learned potential (a NEP) cooled 6 melts of about 100 atoms (starting temperature 1200 K) at 0.7 to 2.1 K/ps, under 0.3 GPa, and another, PET-MAD, annealed them. VASP, in r²SCAN+rVV10 without spin, then relaxed each glass's atoms and volume at 0 K. The melts were cooled under a load, which was chosen to bring six trial glasses near their measured densities. So fast a quench leaves more disorder than a real glass has, and the composition may really crystallise or unmix.", "cell": "Number 2 of 6. One cell's values scatter about the glass's.", "atoms_in_the_cell": {"Ge": 23, "Sb": 42, "Te": 35}, "structure": {"method": "A learned potential's quench, last relaxed in r²SCAN+rVV10 by our DFT code.", "cubic_cell_side_angstrom": 14.813, "positions_angstrom": {"Ge": [[1.21, 12.39, 14.65], [3.22, 9.2, 0.68], [9.43, 13.61, 14.63], [14.67, 10.51, 2.74], [10.64, 4.4, 13.74], [8.3, 5.61, 6.56], [13.74, 10.75, 8.98], [0.33, 7.76, 9.18], [8.74, 1.61, 11.2], [0.25, 10.45, 6.78], [11.72, 6.7, 13.76], [5.66, 5.32, 9.13], [0.82, 12.75, 2.28], [12.68, 7.79, 5.12], [3.48, 11.47, 14.56], [0.87, 4.78, 6.96], [0.84, 4.35, 10.74], [6.78, 10.66, 0.66], [1.79, 8.46, 6.97], [13.57, 10.13, 4.87], [0.63, 1.57, 13.07], [3.42, 0.55, 4.1], [13.16, 13.56, 11.59]], "Sb": [[1.35, 2.07, 3.2], [1.61, 8.5, 2.68], [10.78, 11.41, 7.7], [9.97, 4.06, 11.1], [11.96, 4.0, 3.81], [8.22, 13.65, 2.55], [3.12, 9.65, 4.83], [3.51, 9.43, 8.83], [5.26, 3.97, 5.05], [11.67, 7.77, 7.67], [11.22, 6.69, 3.01], [6.97, 10.27, 12.79], [12.3, 10.51, 11.83], [9.84, 2.61, 2.25], [8.25, 4.66, 0.17], [6.76, 0.5, 5.67], [12.69, 10.06, 1.01], [7.2, 8.05, 6.98], [8.68, 7.2, 1.53], [13.63, 14.44, 5.44], [11.77, 2.22, 0.11], [5.63, 8.34, 1.35], [9.72, 9.25, 6.15], [4.01, 4.02, 0.47], [13.53, 1.66, 8.89], [8.29, 12.78, 12.33], [7.85, 5.61, 12.26], [3.12, 12.7, 3.68], [1.63, 5.7, 0.18], [10.29, 7.34, 10.26], [6.0, 14.46, 12.85], [12.91, 7.66, 11.52], [2.89, 13.7, 8.11], [5.18, 4.46, 11.7], [8.61, 13.44, 7.87], [2.44, 7.86, 13.27], [4.06, 1.11, 6.65], [4.71, 11.59, 7.31], [10.17, 14.35, 10.14], [13.28, 7.17, 1.07], [14.12, 0.08, 2.61], [1.23, 12.84, 5.95]], "Te": [[14.72, 10.17, 13.88], [5.09, 7.08, 12.86], [1.04, 13.66, 12.38], [6.7, 12.63, 4.85], [9.01, 10.97, 2.05], [0.74, 2.17, 6.18], [2.01, 2.05, 10.72], [8.32, 1.29, 13.82], [11.84, 12.1, 4.81], [4.19, 5.91, 6.99], [10.86, 5.16, 6.85], [7.78, 4.93, 4.1], [2.37, 6.32, 10.2], [14.62, 5.97, 4.75], [14.02, 13.38, 8.89], [3.5, 5.07, 3.1], [1.26, 10.12, 10.4], [6.92, 7.61, 9.71], [5.3, 12.87, 1.03], [13.66, 3.76, 1.53], [9.79, 10.16, 10.38], [5.68, 8.72, 4.1], [2.69, 1.53, 0.46], [13.61, 4.62, 9.01], [12.76, 1.48, 11.65], [6.23, 1.31, 10.42], [6.73, 11.84, 9.25], [4.45, 11.49, 12.14], [11.96, 13.19, 14.19], [10.87, 1.35, 7.96], [14.61, 4.53, 13.16], [10.22, 0.31, 3.88], [5.74, 1.37, 3.07], [7.4, 3.66, 8.07], [9.79, 8.5, 14.07]]}}, "density": {"method": "The volume that VASP's r²SCAN+rVV10 gave after the learned potential's quench.", "known_error": "It was about 4% under the measured density in 32 chalcogenide glasses and films.", "g_per_cm3": 5.75}, "thermal_conductivity": {"method": "Calculated by the harmonic theory of Allen and Feldman, in r²SCAN+rVV10 without spin, by our plane-wave PAW DFT code. That relaxed the cell's atoms again at its volume, to 0.003 eV/Å, and found its force constants by perturbation theory, at 300 eV and Γ. They were interpolated to 4×4×4 wavevectors. The long-ranged forces of the Born charges are left out in this cell, where the filled and empty levels at that k-point, which may be a defect's, lie within 0.5 eV, and the levels there are smeared by 0.05 eV. A mode's diffusivity sums its couplings to the others by the heat flux, and we gave that sum's delta function a Gaussian's standard deviation of 0.3 meV, which is four spacings of the lower half of the modes. The modes have Bose–Einstein statistics, and the structure is frozen at every temperature. Anharmonicity, the long free paths of sound waves, any electrons' heat and a film's interfaces are left out.", "known_error": "It usually reads low, and it failed its check on changes. For about 35 chalcogenide glasses and films at room temperature, it gave a median of about 0.75 of the measured value, and 0.6 to 1.15 for eight in ten. Most bulk selenides read about 0.7, as did Ge₂Sb₂Te₅, the best-measured film, while one laboratory's films and two Te-rich glasses mostly read high. It followed the changes among bulk Ge–Ga–Se glasses, but among like tellurides it did worse than assuming none. Other temperatures are unchecked, and many such glasses soften or crystallise below 600 K.", "at_300_k_w_per_m_k": 0.152, "along_x_y_and_z_at_300_k_w_per_m_k": [0.14, 0.152, 0.163], "by_temperature_w_per_m_k": {"100 K": 0.143, "150 K": 0.148, "200 K": 0.15, "250 K": 0.151, "300 K": 0.152, "400 K": 0.152, "500 K": 0.152, "600 K": 0.153}}, "notes_on_the_results": {"remarks": ["1 of the 6 melts showed Bragg peaks at first, and ended amorphous only when cooled again, faster."]}, "run_times": ["r²SCAN+rVV10 relaxation, perturbation theory and Allen–Feldman sums in our DFT code (100 atoms): 2,973 s on 16 vCPUs (AMD EPYC)."]}